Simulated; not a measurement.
{"formula": "Ag2CdGeS4", "space_group": "Pmn2_1", "property": "point defect", "of": {"defect": "N on S's site", "site": ["S", "2a", 0, 0.3809, 0.8657]}, "method": {"name": "DD-RSH-CAM supercell at one k-point, with the atoms held where r²SCAN left them after a search in PBEsol, and corrected for its size", "program": "VASP 6.6.1, with our DFT code for the band gap and the permittivities, and pydefect 0.10.1 for the correction", "known_error": "Four deep acceptors' levels were 0.4 to 1.2 eV deeper than measured."}, "notes": ["VASP then ran DD-RSH-CAM on four of the defect's structures and on the perfect cell, with the atoms held. Those are the states that were stable in r²SCAN or might become so, and the hybrid hasn't tested any other charge. The valence-band top is the perfect cell's highest level, moved by r²SCAN's step from its k-point to the true top, and the gap of 2.3 eV is DD-RSH-CAM's by our DFT code. DD-RSH-CAM's share of exact exchange falls from 100% at short range to 16% at long range, which is the inverse of the crystal's electronic permittivity, and is half way between at 0.4 Å.", "Only the nearest neighbours are listed, so longer bonds may be left out.", "The remaining notes are on the crystal's structure and ground state.", "r²SCAN puts Cu's and Ag's filled d levels too high, so such a compound's gap is typically 0.6 to 1.1 eV too narrow, and can close."], "caution": "Some of these results are doubtful; see the notes after them.", "values": {"host_band_gap_eV": 2.28, "stable_charges": [1, 0, -1], "transition_levels": [{"charges": "+1/0", "above_valence_band_eV": 0.4, "below_conduction_band_eV": 1.88}, {"charges": "0/-1", "above_valence_band_eV": 1.06, "below_conduction_band_eV": 1.21}]}, "structure": {"cell": {"a": 7.79, "b": 7.096, "c": 6.656}, "sites": [["Ag", "4b", 0.242, 0.1725, 0], ["Cd", "2a", 0, 0.3583, 0.4812], ["Ge", "2a", 0, 0.6734, 0.9847], ["S", "2a", 0, 0.3809, 0.8657], ["S", "2a", 0, 0.68, 0.319], ["S", "4b", 0.2317, 0.8308, 0.8778]], "relaxed_in": "r²SCAN", "starting_structure": "a calculated one from the Materials Project"}, "ground_state": {"method": "r²SCAN", "program": "our DFT code", "energy_above_hull_meV_per_atom": 0, "magnetic_order": "none"}, "notes_on_the_results": {"notes": ["Charges from +1 to −1 were calculated, in a supercell of 48 atoms whose images lie 9.7 Å apart. There, at one mean-value k-point, away from Γ, VASP relaxed ten defect structures with PBEsol, and then, with r²SCAN, the best at each charge that the defect held. A relaxation stops, often at its first step in the second functional, once it is predicted to gain under 4 meV more in the first or 8 meV in the second, and that gain is counted. One that runs out of steps may have up to 50 meV left. The size correction (after Kumagai and Oba) uses a static permittivity of 8.6 to 9.6 by axis. Of three sites it is on the one that is lowest at a charge of −1, by 0.02 and 0.10 eV in PBEsol. Its other charges were started only there, and on another site its levels may differ.", "As the Fermi level rises through the gap, the defect's charge goes from +1 to 0, then −1. (+1/0) lies 0.40 eV above the valence-band top and 1.88 eV below the conduction-band bottom. (0/−1) lies 1.06 eV above the valence-band top and 1.21 eV below the conduction-band bottom.", "Counting from the valence-band top, the study from r²SCAN's energies, in HSE06's gap of 1.8 eV, has (0/−1) at 0.80 eV. That puts (0/−1) 0.95 eV below HSE06's conduction-band bottom.", "At a charge of −1, it has 1 Ge at 1.79 Å, 1 Cd at 2.18 Å and 2 Ag at 2.23 Å, where S had 1 Ge at 2.22 Å, 2 Ag at 2.56 Å and 1 Cd at 2.56 Å. At a charge of 0, with one unpaired electron and 59% of the atoms' spin on one N, it has 1 Ge at 1.85 Å, 2 Ag at 2.18 Å and 1 Cd at 2.25 Å, where S had 1 Ge at 2.22 Å, 2 Ag at 2.56 Å and 1 Cd at 2.56 Å. At a charge of +1, it has 1 S at 1.85 Å, 1 Ge at 1.87 Å, 1 Cd at 2.29 Å and 1 Ag at 2.33 Å, where S had 1 Ge at 2.22 Å, 2 Ag at 2.56 Å and 1 Cd at 2.56 Å, and lies 1.0 Å off the site, and one S atom has moved 1.0 Å towards the defect's site.", "At a charge of +1, DD-RSH-CAM leaves a force of 0.9 eV/Å, net of any in the perfect cell, on an atom, so that state might gain up to some tenths of an eV by relaxing.", "Another form of this crystal is 3 meV per atom lower, so this one may be unstable to a distortion that this supercell can't hold."]}, "run_times": {"this_property": ["Our DFT code, r²SCAN DFPT permittivity and Born charges with their ground state (16 atoms, 72 k-points, 294-point k-mesh for the density and further k-points of its own for the field's response): 2.9 min on 16 vCPUs (AMD EPYC).", "Our DFT code, RPA@r²SCAN dielectric matrix at one q-point with its ground state (16 atoms, 2 k-points, 1,535 empty bands, 150 eV screening cutoff): 45 s on 16 vCPUs (Intel Xeon).", "Our DFT code, DD-RSH-CAM single point (16 atoms, 54 k-points): 2.9 min on 16 vCPUs (AMD EPYC).", "Our DFT code, r²SCAN single point (16 atoms, 36 k-points): 12 s on 4 vCPUs (AMD EPYC).", "Our DFT code, HSE06 single point (16 atoms, 54 k-points): 1.9 min on 16 vCPUs (AMD EPYC).", "Our DFT code, r²SCAN single point with band energies (16 atoms, 54 k-points, bands at 4 k-points): 22 s on 4 vCPUs (AMD EPYC).", "Our DFT code, r²SCAN DFPT Γ-point phonons, permittivity and Born charges with their ground state (16 atoms, 72 k-points, 294-point k-mesh for the density and further k-points of its own for the field's response): 6.5 min on 16 vCPUs (Intel Xeon).", "pydefect, finite-size charge corrections, 16 runs: 2 to 3 s each on 4 vCPUs, summing to 33 s.", "Its runs, timed or not, include those on the perfect crystal, and the semilocal search for the defect's structures."]}}